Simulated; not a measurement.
{"formula": "Cs3Cu2I5", "space_group": "Pnma", "property": "relaxed structure and ground state", "method": {"name": "PBE", "program": "dft", "in_general": "The crystal is relaxed with density functional theory in a plane-wave PAW code, using PBE, a GGA functional, with spin. DFT starts from a learned potential's guess (PET-MAD or PET-OMat) where that lies near the starting structure, and from the starting structure too where the guess goes far. A few collinear magnetic orders are tried wherever a moment survives, and the relaxation keeps the starting symmetry unless such an order lowers it. All this is at 0 K, for perfectly ordered crystals, without zero-point energy, spin–orbit coupling, a Hubbard U or long-range dispersion forces.", "caveats": ["Spin–orbit coupling, which is left out, may narrow this gap. In our tests on 207 iodides, pooled over methods from PBE and r²SCAN to hybrids and G₀W₀, it took 0.2 eV off the gap in the median, and up to 0.5."]}, "values": {"volume_Å3_per_atom": 45.8, "density_g_per_cm3": 4.21, "formation_energy_eV_per_atom": -1.019, "band_gap_eV": 2.33, "least_direct_gap_eV": 2.33, "magnetic_order": "none"}, "structure": {"cell": {"a": 10.477, "b": 11.864, "c": 14.738}, "sites": [["Cs", "4c", 0.0891, 0.25, 0.0472], ["Cs", "8d", 0.0508, 0.5138, 0.3264], ["Cu", "4c", 0.2088, 0.25, 0.4582], ["Cu", "4c", 0.2433, 0.25, 0.6269], ["I", "4c", 0.1643, 0.25, 0.7892], ["I", "4c", 0.2902, 0.25, 0.2926], ["I", "4c", 0.4635, 0.25, 0.0141], ["I", "8d", 0.194, 0.5629, 0.0506]], "relaxed_in": "PBE", "starting_structure": "a measured one from the Crystallography Open Database", "before_relaxation": {"space_group": "Pnma", "cell": {"a": 10.174, "b": 11.653, "c": 14.362}, "sites": [["Cs", "4c", 0.0948, 0.25, 0.0506], ["Cs", "8d", 0.0524, 0.5103, 0.3217], ["Cu", "4c", 0.2125, 0.25, 0.4527], ["Cu", "4c", 0.2409, 0.25, 0.6299], ["I", "4c", 0.1574, 0.25, 0.7931], ["I", "4c", 0.3012, 0.25, 0.2837], ["I", "4c", 0.4682, 0.25, 0.0108], ["I", "8d", 0.1918, 0.5609, 0.0516]]}}, "measured": ["Measured at an unlisted temperature: a = 10.174 Å, b = 11.653 Å and c = 14.362 Å (Jiang et al., RSC Advances, 2023; COD 7246300). The relaxed volume is 7.6% larger. In the measured cell, the relaxed fractional coordinates put every atom within 0.17 Å of its measured place."], "notes_on_the_results": {"notes": ["Relaxed Cs₃Cu₂I₅: space group Pnma, 40 atoms in the primitive cell, 45.80 Å³ per atom, 4.21 g/cm³", "Neighbours: Cs1 has 8 I at 3.87 to 4.19 Å and 1 Cu at 3.99 Å [CsI₈ triangular dodecahedron]. Cs2 has 9 I at 3.94 to 4.51 Å and 2 Cu at 4.04 and 4.22 Å. Cu1 has 1 Cu at 2.51 Å and 4 I (1 at 2.59, 1 at 2.60 and 2 at 2.80 Å) [CuI₄ tetrahedron, angles 105 to 118°]. Cu2 has 1 Cu at 2.51 Å and 4 I (1 at 2.53, 2 at 2.57 and 1 at 3.59 Å) [CuI₄, with angles of 87, 106, 119 and 120°]. I1 has 1 Cu at 2.53 Å and 5 Cs (1 at 3.88, 2 at 3.98 and 2 at 4.13 Å). I2 has 1 Cu at 2.59 Å and 6 Cs at 3.92 to 4.51 Å. I3 has 2 Cu at 2.60 and 3.59 Å and 5 Cs (2 at 3.94, 1 at 3.95 and 2 at 4.02 Å). I4 has 2 Cu at 2.57 and 2.80 Å (56° apart) and 5 Cs at 3.87 to 4.37 Å.", "Formation energy: −1.019 eV per atom, from bcc Cs (space group Im-3m), fcc Cu (space group Fm-3m) and solid I₂ (space group Cmce).", "Magnetism: no moments survive from a start with parallel spins.", "Band gap (PBE): 2.33 eV, direct, at Γ. Spin–orbit coupling, which is left out, may narrow this gap. In our tests on 207 iodides, pooled over methods from PBE and r²SCAN to hybrids and G₀W₀, it took 0.2 eV off the gap in the median, and up to 0.5."]}, "run_times": {"this_calculation": ["The learned potential PET-MAD, first guess at the structure, which DFT may not use (40 atoms): 18 s on 4 vCPUs (AMD EPYC).", "PBE single point (40 atoms, 8 k-points, spin-polarised): 32 s on 16 vCPUs (AMD EPYC).", "PBE relaxation, 2 runs (40 atoms): 28 s (24 k-points, 2 steps) and 37 s (8 k-points, 7 steps) on 16 vCPUs (AMD EPYC).", "PBE single point with band energies, 2 runs (40 atoms, 8 k-points): 40 s (bands at 5 k-points) and 51 s (bands at 42 k-points) on 16 vCPUs.", "Together these used 51 vCPU-minutes."]}}